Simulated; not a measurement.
{"material": "Nb₃In on Ge(110)", "family": "metallic compounds on silicon and germanium", "design": {"semiconductor": "Ge", "face": "(110)", "contact": "Nb3In"}, "name": "Nb₃In on Ge(110)", "semiconductor": "Ge", "semiconductor_face": "(110)", "contact": "Nb3In", "contact_structure": "relaxed from COD 1538629", "contact_space_group": "Pm-3n", "spin": "none, so any magnetic order is left out", "terminating_element": null, "segregated_element": null, "method": "Periodic cells of alternating semiconductor and contact, each with two interfaces and its own orientation of the contact, which takes the strain. The learned potential PET-MAD chose each cell's endings and arrangement. Our DFT code then relaxed all but the semiconductor's middle in r²SCAN (PAW, 480 eV). A barrier joins r²SCAN's Fermi level to the bulk's HSE06 band edges through the electrostatic potential in that middle, with spin–orbit coupling in the valence edge. It and the interface energy are means of the cell's two interfaces. The interface energy is against the bulk semiconductor and the strained contact, whose strain energy is the learned potential's, at the chemical potentials given, which are in the middle of any range that is left free, and against the pure element for any added atoms. That with no reservoir has each cell at the potentials that favour it least, of those that the two crystals allow. A relaxation has settled once its forces are under 0.12 eV/Å and the next step promises under 0.03 eV, or once they are under 0.35 eV/Å and two steps have gained under 0.03 eV.", "check_against_measurements": {"summary": "This method failed its comparison with measurements on such contacts. Against published barriers of 12 compound contacts on Si and Ge, half of them sputtered nitrides and most with one reading, it was 0.30 eV off (root mean square). The difference between two contacts was 0.36 eV off, which is worse than the 0.26 eV of predicting none, and had the right sign in only 7 of 18 pairs that differ by 0.2 eV or more. Three of the nitrides, including the worst miss, had an amorphous layer at the interface, which the calculation lacks, but it fails without them too. SiGe and interface energies are unchecked. So these values are this method's, and aren't known to be a real contact's.", "properties": {}}, "known_limit": "In the comparison with measurements, six of the seven contacts on Ge whose electron barriers were calculated under 0.35 eV measure 0.49 to 0.60 eV. So a low calculated electron barrier on Ge, or a high one for holes, is probably not a real contact's.", "notes": ["every interface is clean and at 0 K; the search lets the outer 3 to 4 Å of each crystal mix, which for a reactive metal can take up most or all of the contact, as that may be only 11 Å thick", "the search is short and can miss the lowest arrangement, and the barriers have no image lowering or band bending", "the k-mesh is shifted to leave out the zone's centre, so states at a band's very edge aren't sampled; a negative barrier means that the Fermi level lies in the band, and its size is rough", "VASP supplied the band edges' small steps from the k-mesh to the true extrema, and the spin–orbit shift"], "caution": "Some of these results are doubtful; see the notes after them.", "electron_barrier_eV": 0.52, "hole_barrier_eV": 0.14, "hse06_band_gap_eV": 0.65, "interface_energy_J_per_m2": 0.49, "interface_energy_with_no_reservoir_J_per_m2": 0.52, "values_are": "means over the cells", "cells_without_a_result": 0, "barrier_standard_error_eV": 0.07, "barrier_standard_error_is": "from the 0.14 eV by which such a contact's cells usually scatter", "chemical_potentials_against_the_elements_eV": {"Ge": 0.0, "Nb": -0.03, "In": -0.1}, "cells": [{"contact_face": "(100)", "contact_strains_percent": [6.9, 0.8], "area_angstrom2": 91.1, "formula": "Ge104In13Nb50", "electron_barrier_eV": 0.53, "hole_barrier_eV": 0.12, "interface_energy_J_per_m2": 0.29, "k_mesh": [6, 2, 1], "largest_force_eV_per_angstrom": 0.112, "relaxation_settled": true, "thickest_mixed_layer_angstrom": 2.7, "contact_atoms": 63, "contact_atoms_over_3.6_angstrom_from_the_semiconductors": 33, "structure_from_the_learned_potential": {"lattice_angstrom": [[0.0, 5.676, 0.0], [-16.053, 0.0, 0.0], [-6.698, 2.562, 39.028]], "species": ["Nb", "Nb", "Nb", "Ge", "Nb", "Nb", "In", "Nb", "Nb", "In", "Nb", "Nb", "Nb", "Nb", "Nb", "Ge", "Ge", "Ge", "Ge", "Ge", "Ge", "Ge", "Nb", "Ge", "Ge", "Ge", "Ge", "Ge", "Ge", "Ge", "Ge", "Ge", "Ge", "Ge", "Ge", "Ge", "Ge", "Ge", "Ge", "Ge", "Ge", "Ge", "Ge", "Ge", "Ge", "Ge", "Ge", "Ge", "Ge", "Ge", "Ge", "Ge", "Ge", "Ge", "Ge", "Ge", "Ge", "Ge", "Ge", "Ge", "Ge", "Ge", "Ge", "Ge", "Ge", "Ge", "Ge", "Ge", "Ge", "Ge", "Ge", "Ge", "Ge", "Ge", "Ge", "Ge", "Ge", "Ge", "Ge", "Ge", "Ge", "Ge", "Ge", "Ge", "Ge", "Ge", "Ge", "Ge", "Ge", "Ge", "Ge", "Ge", "Ge", "Ge", "Ge", "Ge", "Ge", "Ge", "Ge", "Ge", "Ge", "Ge", "Ge", "Ge", "Ge", "Ge", "Ge", "Ge", "Ge", "Ge", "Ge", "Nb", "Ge", "Ge", "Ge", "Ge", "Ge", "Ge", "Ge", "Nb", "Nb", "Nb", "Nb", "In", "In", "Nb", "Nb", "Nb", "Nb", "Nb", "Ge", "Nb", "Nb", "Nb", "In", "In", "In", "Nb", "Nb", "Nb", "Nb", "Nb", "Nb", "Nb", "Nb", "Nb", "In", "In", "In", "Nb", "Nb", "Nb", "Nb", "Nb", "Nb", "Nb", "Nb", "Nb", "In", "In", "In", "Nb", "Nb", "Nb", "Nb", "Nb", "Nb"], "cartesian_positions_angstrom": [[-13.433, 2.395, -15.577], [-8.114, 2.275, -15.569], [-2.738, 2.546, -15.534], [-13.57, 5.377, -14.572], [-10.872, 3.672, -14.512], [-16.008, 3.886, -14.431], [-2.756, 5.454, -14.523], [-10.95, 0.827, -14.467], [-5.452, 3.72, -14.394], [-8.318, 5.134, -14.39], [-5.564, 0.827, -14.217], [-16.028, 1.009, -14.25], [-7.983, 2.24, -13.067], [-13.329, 2.216, -12.931], [-2.502, 2.584, -12.777], [-12.032, 4.799, -12.411], [-10.61, 2.29, -12.255], [-1.283, 5.111, -12.252], [-4.252, 4.818, -12.122], [-7.011, 4.606, -12.156], [-15.867, 2.656, -12.058], [-5.192, 2.265, -12.045], [-14.638, 5.181, -12.016], [-13.884, 1.566, -10.283], [-2.075, 1.656, -10.206], [-7.881, 0.071, -10.112], [-10.019, 1.363, -10.092], [-12.022, 5.568, -10.004], [-0.118, 0.113, -9.959], [-3.987, 0.103, -9.851], [-5.956, 1.539, -9.841], [-14.078, 2.79, -8.101], [-2.009, 2.832, -8.045], [-8.038, 4.317, -8.076], [-10.004, 2.81, -8.068], [-0.018, 4.259, -8.033], [-12.045, 4.177, -8.009], [-3.974, 4.25, -7.973], [-6.024, 2.955, -7.919], [-14.047, 1.419, -6.02], [-10.033, 1.419, -6.02], [-6.02, 1.419, -6.02], [-2.007, 1.419, -6.02], [-12.04, 0.0, -6.02], [-8.027, 0.0, -6.02], [-4.013, 0.0, -6.02], [0.0, 0.0, -6.02], [-12.04, 4.257, -4.013], [-8.027, 4.257, -4.013], [-4.013, 4.257, -4.013], [0.0, 4.257, -4.013], [-10.033, 2.838, -4.013], [-6.02, 2.838, -4.013], [-2.007, 2.838, -4.013], [-14.047, 2.838, -4.013], [-10.033, 1.419, -2.007], [-6.02, 1.419, -2.007], [-2.007, 1.419, -2.007], [-14.047, 1.419, -2.007], [-8.027, 0.0, -2.007], [-4.013, 0.0, -2.007], [0.0, 0.0, -2.007], [-12.04, 0.0, -2.007], [-8.027, 4.257, 0.0], [-4.013, 4.257, 0.0], [0.0, 4.257, 0.0], [-12.04, 4.257, 0.0], [-6.02, 2.838, 0.0], [-2.007, 2.838, 0.0], [-14.047, 2.838, 0.0], [-10.033, 2.838, 0.0], [-6.02, 1.419, 2.007], [-2.007, 1.419, 2.007], [-14.047, 1.419, 2.007], [-10.033, 1.419, 2.007], [-4.013, 0.0, 2.007], [0.0, 0.0, 2.007], [-12.04, 0.0, 2.007], [-8.027, 0.0, 2.007], [-4.013, 4.257, 4.013], [0.0, 4.257, 4.013], [-12.04, 4.257, 4.013], [-8.027, 4.257, 4.013], [-2.007, 2.838, 4.013], [-14.047, 2.838, 4.013], [-10.033, 2.838, 4.013], [-6.02, 2.838, 4.013], [-2.007, 1.419, 6.02], [-14.047, 1.419, 6.02], [-10.033, 1.419, 6.02], [-6.02, 1.419, 6.02], [0.0, 0.0, 6.02], [-12.04, 0.0, 6.02], [-8.027, 0.0, 6.02], [-4.013, 0.0, 6.02], [-12.056, 4.159, 7.952], [-14.102, 2.822, 7.981], [-2.048, 2.854, 8.006], [-6.004, 2.884, 8.016], [-10.004, 2.811, 8.055], [-8.026, 4.273, 8.068], [-0.038, 4.245, 8.056], [-4.013, 4.312, 8.081], [-12.146, 5.662, 9.838], [-5.954, 1.397, 9.951], [-14.214, 1.354, 9.965], [-1.959, 1.407, 9.979], [-10.106, 1.33, 10.043], [-7.991, 5.644, 10.133], [-3.974, 5.587, 10.206], [-15.64, 4.777, 10.456], [-0.055, 1.733, 11.877], [-2.656, 2.609, 12.062], [-10.572, 2.52, 12.146], [-12.153, 4.755, 12.07], [-1.446, 5.004, 12.094], [-6.886, 4.766, 12.184], [-5.802, 2.304, 12.233], [-13.544, 1.78, 12.476], [-4.172, 4.664, 12.765], [-14.749, 4.604, 12.981], [-9.496, 4.853, 13.001], [-11.983, 0.545, 14.299], [-9.237, 1.975, 14.349], [-3.969, 1.816, 14.402], [-6.646, 0.55, 14.387], [-1.315, 3.413, 14.346], [-1.257, 0.602, 14.346], [-12.175, 3.323, 14.368], [-6.648, 3.39, 14.501], [-14.93, 2.1, 14.57], [-4.101, 4.734, 15.5], [-9.408, 4.831, 15.528], [-14.763, 4.83, 15.541], [-1.41, 4.85, 16.898], [-12.092, 4.83, 16.908], [-6.739, 4.868, 16.975], [-2.671, 2.044, 16.97], [-13.382, 1.987, 16.854], [-8.013, 2.013, 16.967], [-5.455, 2.013, 16.905], [-0.105, 1.986, 16.908], [-10.816, 1.991, 16.893], [-4.059, 4.842, 18.251], [-14.771, 4.798, 18.231], [-9.438, 4.84, 18.25], [-4.09, 2.007, 19.515], [-14.754, 1.965, 19.479], [-9.462, 2.001, 19.489], [-1.386, 3.371, 19.46], [-12.115, 3.379, 19.504], [-6.788, 3.401, 19.529], [-1.402, 0.614, 19.476], [-12.102, 0.565, 19.533], [-6.781, 0.627, 19.529], [-4.114, 4.852, 20.724], [-14.763, 4.812, 20.758], [-9.436, 4.846, 20.793], [-1.424, 4.802, 22.004], [-12.097, 4.739, 22.14], [-6.776, 4.842, 22.118], [-2.731, 1.98, 22.149], [-13.41, 1.93, 22.119], [-8.045, 1.989, 22.031], [-5.48, 2.037, 22.087], [-0.152, 1.971, 22.009], [-10.859, 1.898, 22.052]]}, "structure_relaxed_in_r2scan": {"lattice_angstrom": [[0.0, 5.676, 0.0], [-16.053, 0.0, 0.0], [-6.824, 2.439, 38.95]], "species": ["Nb", "Nb", "Nb", "Ge", "Nb", "Nb", "In", "Nb", "Nb", "In", "Nb", "Nb", "Nb", "Nb", "Nb", "Ge", "Ge", "Ge", "Ge", "Ge", "Ge", "Ge", "Nb", "Ge", "Ge", "Ge", "Ge", "Ge", "Ge", "Ge", "Ge", "Ge", "Ge", "Ge", "Ge", "Ge", "Ge", "Ge", "Ge", "Ge", "Ge", "Ge", "Ge", "Ge", "Ge", "Ge", "Ge", "Ge", "Ge", "Ge", "Ge", "Ge", "Ge", "Ge", "Ge", "Ge", "Ge", "Ge", "Ge", "Ge", "Ge", "Ge", "Ge", "Ge", "Ge", "Ge", "Ge", "Ge", "Ge", "Ge", "Ge", "Ge", "Ge", "Ge", "Ge", "Ge", "Ge", "Ge", "Ge", "Ge", "Ge", "Ge", "Ge", "Ge", "Ge", "Ge", "Ge", "Ge", "Ge", "Ge", "Ge", "Ge", "Ge", "Ge", "Ge", "Ge", "Ge", "Ge", "Ge", "Ge", "Ge", "Ge", "Ge", "Ge", "Ge", "Ge", "Ge", "Ge", "Ge", "Ge", "Ge", "Nb", "Ge", "Ge", "Ge", "Ge", "Ge", "Ge", "Ge", "Nb", "Nb", "Nb", "Nb", "In", "In", "Nb", "Nb", "Nb", "Nb", "Nb", "Ge", "Nb", "Nb", "Nb", "In", "In", "In", "Nb", "Nb", "Nb", "Nb", "Nb", "Nb", "Nb", "Nb", "Nb", "In", "In", "In", "Nb", "Nb", "Nb", "Nb", "Nb", "Nb", "Nb", "Nb", "Nb", "In", "In", "In", "Nb", "Nb", "Nb", "Nb", "Nb", "Nb"], "cartesian_positions_angstrom": [[-13.291, 2.454, -15.472], [-8.005, 2.292, -15.518], [-2.63, 2.598, -15.459], [-13.402, 5.387, -14.456], [-10.733, 3.704, -14.462], [-15.842, 3.931, -14.344], [-2.585, 5.508, -14.355], [-10.764, 0.846, -14.422], [-5.348, 3.734, -14.341], [-8.143, 5.135, -14.416], [-5.432, 0.87, -14.269], [-15.859, 1.06, -14.178], [-7.889, 2.14, -12.985], [-13.29, 2.611, -12.882], [-2.459, 2.794, -12.671], [-11.688, 4.892, -12.334], [-10.536, 2.318, -12.22], [-0.98, 5.045, -12.135], [-4.39, 4.865, -12.083], [-7.119, 4.539, -12.068], [-15.86, 2.692, -11.968], [-5.048, 2.192, -12.042], [-14.336, 5.137, -11.883], [-13.965, 1.668, -10.316], [-2.105, 1.65, -10.203], [-7.906, 0.123, -10.076], [-10.077, 1.388, -10.04], [-12.091, 5.605, -9.971], [-0.105, 0.166, -9.918], [-3.994, 0.081, -9.819], [-5.949, 1.551, -9.853], [-14.076, 2.802, -8.077], [-2.015, 2.827, -8.038], [-8.036, 4.325, -8.065], [-10.003, 2.831, -8.037], [-0.024, 4.263, -8.038], [-12.045, 4.178, -8.002], [-3.989, 4.233, -7.955], [-6.034, 2.951, -7.921], [-14.047, 1.419, -6.02], [-10.033, 1.419, -6.02], [-6.02, 1.419, -6.02], [-2.007, 1.419, -6.02], [-12.04, 0.0, -6.02], [-8.027, 0.0, -6.02], [-4.013, 0.0, -6.02], [0.0, 0.0, -6.02], [-12.04, 4.257, -4.013], [-8.027, 4.257, -4.013], [-4.013, 4.257, -4.013], [0.0, 4.257, -4.013], [-10.033, 2.838, -4.013], [-6.02, 2.838, -4.013], [-2.007, 2.838, -4.013], [-14.047, 2.838, -4.013], [-10.033, 1.419, -2.007], [-6.02, 1.419, -2.007], [-2.007, 1.419, -2.007], [-14.047, 1.419, -2.007], [-8.027, 0.0, -2.007], [-4.013, 0.0, -2.007], [0.0, 0.0, -2.007], [-12.04, 0.0, -2.007], [-8.027, 4.257, 0.0], [-4.013, 4.257, 0.0], [0.0, 4.257, 0.0], [-12.04, 4.257, 0.0], [-6.02, 2.838, 0.0], [-2.007, 2.838, 0.0], [-14.047, 2.838, 0.0], [-10.033, 2.838, 0.0], [-6.02, 1.419, 2.007], [-2.007, 1.419, 2.007], [-14.047, 1.419, 2.007], [-10.033, 1.419, 2.007], [-4.013, 0.0, 2.007], [0.0, 0.0, 2.007], [-12.04, 0.0, 2.007], [-8.027, 0.0, 2.007], [-4.013, 4.257, 4.013], [0.0, 4.257, 4.013], [-12.04, 4.257, 4.013], [-8.027, 4.257, 4.013], [-2.007, 2.838, 4.013], [-14.047, 2.838, 4.013], [-10.033, 2.838, 4.013], [-6.02, 2.838, 4.013], [-2.007, 1.419, 6.02], [-14.047, 1.419, 6.02], [-10.033, 1.419, 6.02], [-6.02, 1.419, 6.02], [0.0, 0.0, 6.02], [-12.04, 0.0, 6.02], [-8.027, 0.0, 6.02], [-4.013, 0.0, 6.02], [-12.039, 4.15, 7.942], [-14.088, 2.838, 7.97], [-2.042, 2.864, 8.015], [-6.005, 2.897, 7.999], [-9.993, 2.8, 8.044], [-8.028, 4.265, 8.039], [-0.023, 4.253, 8.044], [-4.013, 4.324, 8.078], [-12.12, 5.633, 9.831], [-5.952, 1.412, 9.914], [-14.162, 1.367, 9.935], [-1.952, 1.389, 9.952], [-10.088, 1.303, 10.021], [-7.955, 5.629, 10.089], [-3.986, 5.608, 10.209], [-15.576, 4.899, 10.408], [-0.032, 1.722, 11.868], [-2.639, 2.466, 12.088], [-10.521, 2.524, 12.108], [-12.223, 4.803, 12.09], [-1.448, 4.823, 12.033], [-6.795, 4.799, 12.152], [-6.133, 2.226, 12.222], [-13.42, 1.957, 12.365], [-4.105, 4.553, 12.735], [-14.836, 4.426, 12.912], [-9.532, 4.82, 13.001], [-12.135, 0.554, 14.325], [-9.368, 1.928, 14.418], [-4.053, 1.755, 14.342], [-6.74, 0.496, 14.404], [-1.304, 3.327, 14.33], [-1.283, 0.532, 14.246], [-12.177, 3.344, 14.364], [-6.716, 3.37, 14.478], [-14.918, 1.903, 14.524], [-4.176, 4.677, 15.528], [-9.455, 4.768, 15.489], [-14.77, 4.735, 15.488], [-1.442, 4.885, 16.837], [-12.127, 4.828, 16.911], [-6.809, 4.84, 17.002], [-2.714, 2.187, 16.901], [-13.388, 2.06, 16.81], [-8.02, 2.057, 17.014], [-5.553, 1.925, 16.91], [-0.201, 1.968, 16.899], [-10.887, 1.936, 16.968], [-4.105, 4.758, 18.231], [-14.831, 4.745, 18.218], [-9.498, 4.793, 18.318], [-4.089, 1.972, 19.501], [-14.744, 1.936, 19.429], [-9.469, 1.986, 19.543], [-1.378, 3.312, 19.395], [-12.111, 3.312, 19.456], [-6.798, 3.34, 19.545], [-1.396, 0.586, 19.452], [-12.099, 0.574, 19.498], [-6.813, 0.604, 19.566], [-4.107, 4.857, 20.714], [-14.78, 4.814, 20.675], [-9.413, 4.855, 20.766], [-1.424, 4.69, 21.965], [-12.123, 4.695, 22.073], [-6.764, 4.782, 22.141], [-2.701, 1.852, 22.159], [-13.371, 1.856, 22.062], [-7.992, 1.911, 22.055], [-5.504, 1.952, 22.102], [-0.195, 1.848, 21.919], [-10.899, 1.843, 22.111]]}}, {"contact_face": "(110)", "contact_strains_percent": [6.9, 6.9], "area_angstrom2": 45.6, "formula": "Ge55In6Nb26", "electron_barrier_eV": 0.61, "hole_barrier_eV": 0.04, "interface_energy_J_per_m2": 0.37, "rough_electron_barriers_at_the_semiconductors_upper_and_lower_faces_from_the_field_in_its_middle_eV": [0.7, 0.52], "depth_of_the_deepest_atom_whose_bonding_differs_from_the_bulks_angstrom": 6.0, "k_mesh": [6, 4, 1], "largest_force_eV_per_angstrom": 0.098, "relaxation_settled": true, "thickest_mixed_layer_angstrom": 2.3, "contact_atoms": 32, "contact_atoms_over_3.6_angstrom_from_the_semiconductors": 14, "structure_from_the_learned_potential": {"lattice_angstrom": [[0.0, 5.676, 0.0], [-8.027, 0.0, 0.0], [-1.0, -1.453, 40.013]], "species": ["In", "In", "Nb", "Nb", "Nb", "Nb", "Ge", "Nb", "Ge", "Ge", "Ge", "Nb", "Nb", "Ge", "Ge", "Ge", "Ge", "Ge", "Ge", "Ge", "Ge", "Ge", "Ge", "Ge", "Ge", "Ge", "Ge", "Ge", "Ge", "Ge", "Ge", "Ge", "Ge", "Ge", "Ge", "Ge", "Ge", "Ge", "Ge", "Ge", "Ge", "Ge", "Ge", "Ge", "Ge", "Ge", "Ge", "Ge", "Ge", "Ge", "Ge", "Ge", "Ge", "Ge", "Ge", "Ge", "Ge", "Ge", "Ge", "Ge", "Nb", "Nb", "Ge", "Nb", "Ge", "Ge", "Nb", "Ge", "Nb", "Nb", "Nb", "In", "In", "Nb", "Nb", "Nb", "Nb", "Nb", "Nb", "In", "In", "Nb", "Nb", "Nb", "Nb", "Nb", "Nb"], "cartesian_positions_angstrom": [[-0.796, 4.056, -15.002], [-4.808, 1.217, -14.885], [-7.72, 1.218, -14.204], [-5.943, 4.072, -13.868], [-2.729, -0.166, -13.191], [-2.723, 2.605, -13.197], [-8.083, 2.759, -12.189], [-5.612, 1.223, -12.131], [-8.1, -0.267, -12.144], [-4.465, 4.027, -11.684], [-2.778, 1.236, -10.89], [-1.879, 4.056, -10.496], [-6.762, 4.054, -10.271], [-6.33, 1.183, -9.662], [-4.38, 4.339, -9.161], [-0.48, 2.475, -8.823], [-0.478, -0.071, -8.724], [-4.062, 1.107, -8.682], [-2.732, 3.18, -7.69], [-6.702, 3.58, -7.442], [-6.02, 1.419, -6.02], [-2.007, 1.419, -6.02], [-4.013, 0.0, -6.02], [0.0, 0.0, -6.02], [-4.013, 4.257, -4.013], [0.0, 4.257, -4.013], [-2.007, 2.838, -4.013], [-6.02, 2.838, -4.013], [-2.007, 1.419, -2.007], [-6.02, 1.419, -2.007], [0.0, 0.0, -2.007], [-4.013, 0.0, -2.007], [0.0, 4.257, 0.0], [-4.013, 4.257, 0.0], [-6.02, 2.838, 0.0], [-2.007, 2.838, 0.0], [-6.02, 1.419, 2.007], [-2.007, 1.419, 2.007], [-4.013, 0.0, 2.007], [0.0, 0.0, 2.007], [-4.013, 4.257, 4.013], [0.0, 4.257, 4.013], [-2.007, 2.838, 4.013], [-6.02, 2.838, 4.013], [-2.007, 1.419, 6.02], [-6.02, 1.419, 6.02], [0.0, 0.0, 6.02], [-4.013, 0.0, 6.02], [-8.0, 4.225, 8.006], [-2.04, 2.868, 8.007], [-4.051, 4.278, 8.049], [-5.998, 2.79, 8.084], [-8.019, 0.081, 9.916], [-2.042, 1.406, 9.958], [-4.013, 5.598, 10.139], [-5.975, 1.454, 10.202], [-0.232, 4.49, 11.951], [-2.152, 2.362, 12.195], [-3.916, 4.17, 12.228], [-6.116, 2.931, 12.294], [-2.02, 5.544, 13.79], [-0.13, 2.849, 13.958], [-7.232, 0.172, 14.226], [-5.144, 4.127, 14.785], [-4.036, 1.036, 15.063], [-2.536, 3.46, 15.304], [-1.233, 1.266, 15.959], [-6.696, 2.295, 16.098], [-0.204, 4.407, 16.344], [-4.389, 2.56, 17.199], [-2.997, 5.31, 17.21], [-5.868, 5.348, 17.917], [-1.744, 2.77, 18.359], [-6.854, 2.52, 18.793], [-0.77, 5.558, 18.867], [-3.931, 1.18, 19.746], [-3.909, 4.042, 19.84], [-6.841, 5.433, 20.749], [-0.665, 2.605, 20.943], [-5.831, 2.598, 21.581], [-1.817, 5.453, 21.578], [-2.949, 2.617, 22.308], [-4.811, 5.454, 22.352], [-7.792, 1.186, 23.357], [-7.797, 4.021, 23.358], [-2.928, 5.433, 24.286], [-4.768, 2.604, 24.35]]}, "structure_relaxed_in_r2scan": {"lattice_angstrom": [[0.0, 5.676, 0.0], [-8.027, 0.0, 0.0], [-1.101, -1.444, 39.997]], "species": ["In", "In", "Nb", "Nb", "Nb", "Nb", "Ge", "Nb", "Ge", "Ge", "Ge", "Nb", "Nb", "Ge", "Ge", "Ge", "Ge", "Ge", "Ge", "Ge", "Ge", "Ge", "Ge", "Ge", "Ge", "Ge", "Ge", "Ge", "Ge", "Ge", "Ge", "Ge", "Ge", "Ge", "Ge", "Ge", "Ge", "Ge", "Ge", "Ge", "Ge", "Ge", "Ge", "Ge", "Ge", "Ge", "Ge", "Ge", "Ge", "Ge", "Ge", "Ge", "Ge", "Ge", "Ge", "Ge", "Ge", "Ge", "Ge", "Ge", "Nb", "Nb", "Ge", "Nb", "Ge", "Ge", "Nb", "Ge", "Nb", "Nb", "Nb", "In", "In", "Nb", "Nb", "Nb", "Nb", "Nb", "Nb", "In", "In", "Nb", "Nb", "Nb", "Nb", "Nb", "Nb"], "cartesian_positions_angstrom": [[-0.716, 4.037, -14.981], [-4.733, 1.222, -14.908], [-7.647, 1.215, -14.188], [-5.857, 4.056, -13.928], [-2.684, -0.197, -13.206], [-2.674, 2.604, -13.211], [-8.08, 2.77, -12.203], [-5.556, 1.169, -12.112], [-8.072, -0.295, -12.155], [-4.442, 3.988, -11.682], [-2.787, 1.222, -10.911], [-1.867, 4.076, -10.474], [-6.754, 4.013, -10.26], [-6.445, 1.181, -9.707], [-4.371, 4.412, -9.155], [-0.565, 2.493, -8.772], [-0.503, -0.08, -8.722], [-4.104, 1.298, -8.751], [-2.759, 3.474, -7.521], [-6.734, 3.493, -7.464], [-6.02, 1.419, -6.02], [-2.007, 1.419, -6.02], [-4.013, 0.0, -6.02], [0.0, 0.0, -6.02], [-4.013, 4.257, -4.013], [0.0, 4.257, -4.013], [-2.007, 2.838, -4.013], [-6.02, 2.838, -4.013], [-2.007, 1.419, -2.007], [-6.02, 1.419, -2.007], [0.0, 0.0, -2.007], [-4.013, 0.0, -2.007], [0.0, 4.257, 0.0], [-4.013, 4.257, 0.0], [-6.02, 2.838, 0.0], [-2.007, 2.838, 0.0], [-6.02, 1.419, 2.007], [-2.007, 1.419, 2.007], [-4.013, 0.0, 2.007], [0.0, 0.0, 2.007], [-4.013, 4.257, 4.013], [0.0, 4.257, 4.013], [-2.007, 2.838, 4.013], [-6.02, 2.838, 4.013], [-2.007, 1.419, 6.02], [-6.02, 1.419, 6.02], [0.0, 0.0, 6.02], [-4.013, 0.0, 6.02], [-7.995, 4.222, 8.006], [-2.039, 2.872, 8.008], [-4.056, 4.282, 8.045], [-5.995, 2.787, 8.08], [-7.994, 0.083, 9.92], [-2.019, 1.406, 9.953], [-3.992, 5.604, 10.127], [-5.953, 1.471, 10.21], [-0.284, 4.46, 11.938], [-2.172, 2.3, 12.219], [-3.873, 4.174, 12.21], [-6.125, 2.98, 12.272], [-2.012, 5.491, 13.8], [-0.117, 2.873, 13.985], [-7.24, 0.161, 14.246], [-5.16, 4.148, 14.773], [-3.972, 1.075, 15.026], [-2.503, 3.417, 15.288], [-1.238, 1.24, 15.98], [-6.681, 2.239, 16.109], [-0.136, 4.399, 16.359], [-4.38, 2.562, 17.198], [-2.995, 5.255, 17.169], [-5.828, 5.378, 17.928], [-1.72, 2.78, 18.335], [-6.79, 2.577, 18.784], [-0.786, 5.544, 18.859], [-3.894, 1.218, 19.75], [-3.88, 4.055, 19.868], [-6.859, 5.464, 20.725], [-0.683, 2.616, 20.894], [-5.831, 2.605, 21.571], [-1.825, 5.479, 21.566], [-2.92, 2.671, 22.306], [-4.809, 5.428, 22.324], [-7.825, 1.187, 23.313], [-7.836, 4.014, 23.333], [-2.91, 5.397, 24.26], [-4.838, 2.625, 24.332]]}}, {"contact_face": "(210)", "contact_strains_percent": [6.9, 1.4], "area_angstrom2": 68.3, "formula": "Ge75In11Nb39", "electron_barrier_eV": 0.4, "hole_barrier_eV": 0.25, "interface_energy_J_per_m2": 0.64, "rough_electron_barriers_at_the_semiconductors_upper_and_lower_faces_from_the_field_in_its_middle_eV": [0.34, 0.46], "depth_of_the_deepest_atom_whose_bonding_differs_from_the_bulks_angstrom": 4.2, "k_mesh": [6, 2, 1], "largest_force_eV_per_angstrom": 0.119, "relaxation_settled": true, "thickest_mixed_layer_angstrom": 2.6, "contact_atoms": 50, "contact_atoms_over_3.6_angstrom_from_the_semiconductors": 27, "structure_from_the_learned_potential": {"lattice_angstrom": [[0.0, 5.676, 0.0], [-12.04, 0.0, 0.0], [-4.051, -0.443, 38.51]], "species": ["Nb", "Nb", "Nb", "Nb", "In", "Nb", "In", "Nb", "Nb", "Nb", "Nb", "In", "Nb", "Ge", "Nb", "Ge", "Ge", "Ge", "Ge", "Nb", "Nb", "Ge", "Ge", "Ge", "Ge", "Ge", "Ge", "Ge", "Ge", "Ge", "Ge", "Ge", "Ge", "Ge", "Ge", "Ge", "Ge", "Ge", "Ge", "Ge", "Ge", "Ge", "Ge", "Ge", "Ge", "Ge", "Ge", "Ge", "Ge", "Ge", "Ge", "Ge", "Ge", "Ge", "Ge", "Ge", "Ge", "Ge", "Ge", "Ge", "Ge", "Ge", "Ge", "Ge", "Ge", "Ge", "Ge", "Ge", "Ge", "Ge", "Ge", "Ge", "Ge", "Ge", "Ge", "Ge", "Ge", "Ge", "Ge", "Ge", "Ge", "Ge", "Ge", "Ge", "Nb", "Ge", "Ge", "Ge", "Nb", "Ge", "Ge", "Ge", "Nb", "Nb", "Nb", "Nb", "Ge", "In", "Nb", "In", "Nb", "In", "Nb", "Nb", "Nb", "Nb", "Nb", "In", "Nb", "Nb", "Nb", "In", "Nb", "Nb", "Nb", "In", "Nb", "Nb", "Nb", "In", "Nb", "Nb", "Nb", "In", "Nb"], "cartesian_positions_angstrom": [[-2.66, 1.586, -16.418], [-8.65, 1.63, -16.399], [-11.698, 0.153, -16.37], [-11.706, 3.035, -16.352], [-5.65, 1.618, -16.419], [-4.51, 4.438, -15.942], [-9.33, 4.436, -15.305], [-2.021, 4.393, -14.572], [-9.95, 1.562, -14.238], [-6.895, 0.205, -14.145], [-6.953, 3.079, -14.166], [-0.762, 1.59, -14.02], [-3.869, 1.614, -14.03], [-4.565, 4.633, -13.34], [-11.583, 4.554, -13.255], [-9.053, 5.493, -12.52], [-5.843, 1.812, -12.218], [-2.31, 2.906, -12.167], [-9.172, 2.984, -12.175], [-2.237, -0.047, -12.082], [-6.748, 4.408, -11.712], [-11.922, 5.604, -10.5], [-4.089, 5.41, -10.102], [-10.06, 1.644, -10.147], [-1.984, 1.46, -10.017], [-5.984, 1.306, -9.879], [-8.147, 0.108, -9.885], [-12.015, 4.398, -8.197], [-3.979, 4.218, -7.993], [-1.932, 2.872, -8.015], [-8.08, 4.233, -7.995], [-10.102, 2.864, -8.018], [-6.017, 2.871, -7.987], [-2.007, 1.419, -6.02], [-10.033, 1.419, -6.02], [-6.02, 1.419, -6.02], [0.0, 0.0, -6.02], [-8.027, 0.0, -6.02], [-4.013, 0.0, -6.02], [0.0, 4.257, -4.013], [-8.027, 4.257, -4.013], [-4.013, 4.257, -4.013], [-10.033, 2.838, -4.013], [-6.02, 2.838, -4.013], [-2.007, 2.838, -4.013], [-10.033, 1.419, -2.007], [-6.02, 1.419, -2.007], [-2.007, 1.419, -2.007], [-8.027, 0.0, -2.007], [-4.013, 0.0, -2.007], [0.0, 0.0, -2.007], [-8.027, 4.257, 0.0], [-4.013, 4.257, 0.0], [0.0, 4.257, 0.0], [-6.02, 2.838, 0.0], [-2.007, 2.838, 0.0], [-10.033, 2.838, 0.0], [-6.02, 1.419, 2.007], [-2.007, 1.419, 2.007], [-10.033, 1.419, 2.007], [-4.013, 0.0, 2.007], [0.0, 0.0, 2.007], [-8.027, 0.0, 2.007], [-4.013, 4.257, 4.013], [0.0, 4.257, 4.013], [-8.027, 4.257, 4.013], [-2.007, 2.838, 4.013], [-10.033, 2.838, 4.013], [-6.02, 2.838, 4.013], [-2.007, 1.419, 6.02], [-10.033, 1.419, 6.02], [-6.02, 1.419, 6.02], [0.0, 0.0, 6.02], [-8.027, 0.0, 6.02], [-4.013, 0.0, 6.02], [-1.954, 2.964, 7.899], [-11.905, 4.223, 7.938], [-5.883, 2.597, 8.124], [-9.985, 2.736, 8.19], [-3.871, 1.285, 8.828], [-8.105, 4.464, 8.33], [-3.967, 4.404, 8.21], [-1.452, 1.893, 10.104], [-0.38, 5.262, 10.112], [-6.221, 3.928, 10.305], [-8.697, 0.21, 10.403], [-10.931, 1.74, 10.435], [-5.993, 1.005, 10.61], [-3.249, -0.211, 10.792], [-3.762, 2.795, 11.105], [-8.817, 3.584, 11.398], [-1.072, 4.273, 12.249], [-10.707, -0.126, 12.524], [-7.654, 1.436, 12.667], [-1.762, 1.461, 12.792], [-10.807, 2.688, 12.918], [-6.194, 3.888, 12.92], [-4.694, 1.054, 13.124], [-3.544, 4.026, 13.436], [-8.565, 4.255, 14.162], [-1.178, 3.91, 14.801], [-11.954, 1.031, 15.095], [-9.001, 1.344, 15.094], [-6.111, 2.56, 15.228], [-2.893, 1.187, 15.322], [-6.074, 5.409, 15.276], [-10.872, 3.875, 15.772], [-3.675, 4.001, 16.359], [-8.422, 3.984, 17.024], [-4.298, 1.157, 17.458], [-1.24, 5.428, 17.5], [-7.276, 1.16, 17.532], [-1.232, 2.577, 17.47], [-10.245, 1.173, 17.529], [-6.086, 4.0, 18.044], [-10.896, 4.004, 18.651], [-3.67, 4.01, 19.314], [-11.54, 1.166, 19.742], [-8.503, 5.403, 19.8], [-2.508, 1.178, 19.805], [-8.502, 2.607, 19.803], [-5.486, 1.17, 19.919], [-1.327, 4.021, 20.287], [-6.102, 4.0, 20.982], [-10.927, 4.026, 21.548]]}, "structure_relaxed_in_r2scan": {"lattice_angstrom": [[0.0, 5.676, 0.0], [-12.04, 0.0, 0.0], [-4.087, -0.445, 38.397]], "species": ["Nb", "Nb", "Nb", "Nb", "In", "Nb", "In", "Nb", "Nb", "Nb", "Nb", "In", "Nb", "Ge", "Nb", "Ge", "Ge", "Ge", "Ge", "Nb", "Nb", "Ge", "Ge", "Ge", "Ge", "Ge", "Ge", "Ge", "Ge", "Ge", "Ge", "Ge", "Ge", "Ge", "Ge", "Ge", "Ge", "Ge", "Ge", "Ge", "Ge", "Ge", "Ge", "Ge", "Ge", "Ge", "Ge", "Ge", "Ge", "Ge", "Ge", "Ge", "Ge", "Ge", "Ge", "Ge", "Ge", "Ge", "Ge", "Ge", "Ge", "Ge", "Ge", "Ge", "Ge", "Ge", "Ge", "Ge", "Ge", "Ge", "Ge", "Ge", "Ge", "Ge", "Ge", "Ge", "Ge", "Ge", "Ge", "Ge", "Ge", "Ge", "Ge", "Ge", "Nb", "Ge", "Ge", "Ge", "Nb", "Ge", "Ge", "Ge", "Nb", "Nb", "Nb", "Nb", "Ge", "In", "Nb", "In", "Nb", "In", "Nb", "Nb", "Nb", "Nb", "Nb", "In", "Nb", "Nb", "Nb", "In", "Nb", "Nb", "Nb", "In", "Nb", "Nb", "Nb", "In", "Nb", "Nb", "Nb", "In", "Nb"], "cartesian_positions_angstrom": [[-2.731, 1.626, -16.312], [-8.675, 1.638, -16.257], [-11.742, 0.201, -16.317], [-11.767, 3.037, -16.306], [-5.677, 1.716, -16.347], [-4.523, 4.57, -15.876], [-9.422, 4.422, -15.235], [-2.052, 4.436, -14.448], [-9.989, 1.531, -14.13], [-7.0, 0.246, -14.184], [-7.014, 3.125, -14.122], [-0.817, 1.62, -13.995], [-3.864, 1.71, -13.921], [-4.665, 4.718, -13.263], [-11.622, 4.61, -13.171], [-9.023, 5.337, -12.478], [-5.891, 1.724, -12.205], [-2.303, 3.022, -12.058], [-9.084, 2.872, -12.082], [-2.309, 0.119, -11.983], [-6.706, 4.332, -11.515], [-11.899, 5.623, -10.55], [-4.264, 5.12, -10.292], [-10.075, 1.636, -10.084], [-1.885, 1.51, -9.966], [-5.989, 1.235, -9.86], [-8.18, 0.119, -9.859], [-12.009, 4.438, -8.2], [-3.982, 4.236, -8.032], [-1.927, 2.91, -7.976], [-8.062, 4.21, -8.008], [-10.106, 2.892, -7.988], [-5.988, 2.856, -7.971], [-2.007, 1.419, -6.02], [-10.033, 1.419, -6.02], [-6.02, 1.419, -6.02], [0.0, 0.0, -6.02], [-8.027, 0.0, -6.02], [-4.013, 0.0, -6.02], [0.0, 4.257, -4.013], [-8.027, 4.257, -4.013], [-4.013, 4.257, -4.013], [-10.033, 2.838, -4.013], [-6.02, 2.838, -4.013], [-2.007, 2.838, -4.013], [-10.033, 1.419, -2.007], [-6.02, 1.419, -2.007], [-2.007, 1.419, -2.007], [-8.027, 0.0, -2.007], [-4.013, 0.0, -2.007], [0.0, 0.0, -2.007], [-8.027, 4.257, 0.0], [-4.013, 4.257, 0.0], [0.0, 4.257, 0.0], [-6.02, 2.838, 0.0], [-2.007, 2.838, 0.0], [-10.033, 2.838, 0.0], [-6.02, 1.419, 2.007], [-2.007, 1.419, 2.007], [-10.033, 1.419, 2.007], [-4.013, 0.0, 2.007], [0.0, 0.0, 2.007], [-8.027, 0.0, 2.007], [-4.013, 4.257, 4.013], [0.0, 4.257, 4.013], [-8.027, 4.257, 4.013], [-2.007, 2.838, 4.013], [-10.033, 2.838, 4.013], [-6.02, 2.838, 4.013], [-2.007, 1.419, 6.02], [-10.033, 1.419, 6.02], [-6.02, 1.419, 6.02], [0.0, 0.0, 6.02], [-8.027, 0.0, 6.02], [-4.013, 0.0, 6.02], [-1.918, 2.953, 7.884], [-11.881, 4.196, 7.926], [-5.925, 2.61, 8.151], [-9.961, 2.71, 8.192], [-3.923, 1.158, 8.756], [-8.079, 4.47, 8.343], [-3.968, 4.306, 8.166], [-1.539, 1.815, 10.039], [-0.378, 5.243, 10.074], [-6.148, 3.967, 10.338], [-8.655, 0.241, 10.443], [-10.969, 1.698, 10.418], [-5.951, 1.03, 10.575], [-3.228, -0.289, 10.757], [-3.736, 2.753, 11.113], [-8.756, 3.583, 11.38], [-1.098, 4.417, 12.259], [-10.711, -0.033, 12.639], [-7.613, 1.451, 12.694], [-1.748, 1.527, 12.75], [-10.774, 2.747, 12.86], [-6.162, 3.892, 12.932], [-4.676, 1.014, 13.095], [-3.541, 3.973, 13.451], [-8.541, 4.278, 14.173], [-1.184, 3.922, 14.774], [-11.984, 1.101, 15.115], [-9.042, 1.379, 15.051], [-6.06, 2.578, 15.243], [-2.926, 1.238, 15.297], [-6.056, 5.445, 15.276], [-10.887, 3.909, 15.772], [-3.659, 4.042, 16.377], [-8.406, 4.002, 17.043], [-4.311, 1.185, 17.416], [-1.238, 5.458, 17.517], [-7.281, 1.197, 17.516], [-1.209, 2.653, 17.45], [-10.212, 1.275, 17.53], [-6.133, 4.074, 18.019], [-10.914, 4.056, 18.646], [-3.666, 4.061, 19.316], [-11.598, 1.178, 19.671], [-8.538, 5.436, 19.776], [-2.531, 1.254, 19.785], [-8.545, 2.675, 19.766], [-5.49, 1.194, 19.915], [-1.381, 4.13, 20.245], [-6.15, 4.036, 20.959], [-10.972, 4.098, 21.554]]}}, {"contact_face": "(100)", "contact_strains_percent": [6.9, 0.8], "area_angstrom2": 91.1, "formula": "Ge108In18Nb57", "electron_barrier_eV": 0.52, "hole_barrier_eV": 0.13, "interface_energy_J_per_m2": 0.67, "rough_electron_barriers_at_the_semiconductors_upper_and_lower_faces_from_the_field_in_its_middle_eV": [0.45, 0.59], "depth_of_the_deepest_atom_whose_bonding_differs_from_the_bulks_angstrom": 4.4, "k_mesh": [4, 2, 1], "largest_force_eV_per_angstrom": 0.067, "relaxation_settled": true, "thickest_mixed_layer_angstrom": 1.5, "contact_atoms": 75, "contact_atoms_over_3.6_angstrom_from_the_semiconductors": 46, "structure_from_the_learned_potential": {"lattice_angstrom": [[-8.027, 0.0, 0.0], [-4.013, -11.351, 0.0], [3.678, 3.044, 42.091]], "species": ["Nb", "Nb", "Nb", "Nb", "In", "In", "Nb", "Nb", "In", "Nb", "Nb", "Nb", "In", "Nb", "In", "In", "Nb", "Nb", "Nb", "Nb", "Nb", "Ge", "Ge", "Ge", "Ge", "Ge", "Ge", "Ge", "Ge", "Ge", "Ge", "Nb", "Nb", "Ge", "Ge", "Ge", "Ge", "Ge", "Ge", "Ge", "Ge", "Ge", "Ge", "Ge", "Ge", "Ge", "Ge", "Ge", "Ge", "Ge", "Ge", "Ge", "Ge", "Ge", "Ge", "Ge", "Ge", "Ge", "Ge", "Ge", "Ge", "Ge", "Ge", "Ge", "Ge", "Ge", "Ge", "Ge", "Ge", "Ge", "Ge", "Ge", "Ge", "Ge", "Ge", "Ge", "Ge", "Ge", "Ge", "Ge", "Ge", "Ge", "Ge", "Ge", "Ge", "Ge", "Ge", "Ge", "Ge", "Ge", "Ge", "Ge", "Ge", "Ge", "Ge", "Ge", "Ge", "Ge", "Ge", "Ge", "Ge", "Ge", "Ge", "Ge", "Ge", "Ge", "Ge", "Ge", "Ge", "Ge", "Ge", "Ge", "Ge", "Ge", "Ge", "Ge", "Ge", "Ge", "Ge", "Ge", "Ge", "Ge", "Ge", "Ge", "Nb", "Nb", "Nb", "Ge", "Ge", "Ge", "Ge", "Ge", "Ge", "Nb", "Ge", "Nb", "Nb", "Nb", "Nb", "Nb", "Nb", "In", "In", "In", "Nb", "Nb", "Nb", "In", "In", "In", "Nb", "Nb", "Nb", "Nb", "Nb", "Nb", "Nb", "Nb", "Nb", "Nb", "Nb", "Nb", "Nb", "Nb", "Nb", "In", "In", "In", "Nb", "Nb", "Nb", "In", "In", "In", "Nb", "Nb", "Nb", "Nb", "Nb", "Nb", "Nb", "Nb", "Nb"], "cartesian_positions_angstrom": [[-3.778, -10.437, -15.486], [-5.955, -8.544, -15.486], [-3.762, -2.867, -15.468], [-7.777, -6.635, -15.416], [-8.859, -9.513, -15.449], [-0.838, -1.945, -15.456], [-1.945, -4.785, -15.405], [-5.964, -1.008, -15.401], [-4.887, -5.697, -15.301], [-2.786, -7.531, -14.098], [-6.788, -11.362, -14.064], [-6.899, -3.765, -13.978], [-4.775, -9.389, -13.009], [-7.756, -8.454, -12.979], [-4.764, -1.987, -12.972], [-8.807, -5.678, -12.896], [-9.985, -10.342, -12.912], [-7.86, -0.923, -12.949], [-1.892, -2.922, -12.94], [-3.792, -4.807, -12.742], [-5.771, -6.651, -12.635], [-9.879, -8.037, -11.469], [-7.831, -10.613, -11.648], [-1.974, -0.957, -11.301], [-7.877, -3.021, -11.253], [-5.856, -4.364, -11.237], [-3.839, -6.792, -10.691], [-2.099, -4.674, -10.595], [-5.974, -0.872, -10.794], [-7.369, -7.226, -10.536], [-10.992, -9.952, -10.076], [-5.714, -9.697, -10.34], [-3.953, -2.67, -10.133], [-7.313, -11.442, -9.24], [-7.896, -2.405, -8.873], [-5.755, -3.392, -8.296], [-4.489, -11.449, -8.547], [-2.01, -3.399, -8.33], [-7.996, -7.171, -8.093], [-3.96, -7.073, -8.097], [-10.038, -8.609, -8.093], [-5.951, -8.512, -8.017], [-3.893, -1.836, -7.58], [-10.033, -9.932, -6.02], [-6.02, -9.932, -6.02], [-6.02, -4.257, -6.02], [-2.007, -4.257, -6.02], [-8.027, -5.676, -6.02], [-4.013, -5.676, -6.02], [-8.027, -11.351, -6.02], [-4.013, -11.351, -6.02], [-8.027, -7.095, -4.013], [-4.013, -7.095, -4.013], [-4.013, -1.419, -4.013], [-8.027, -1.419, -4.013], [-6.02, -2.838, -4.013], [-2.007, -2.838, -4.013], [-6.02, -8.514, -4.013], [-10.033, -8.514, -4.013], [-6.02, -4.257, -2.007], [-2.007, -4.257, -2.007], [-6.02, -9.932, -2.007], [-10.033, -9.932, -2.007], [-8.027, -11.351, -2.007], [-4.013, -11.351, -2.007], [-4.013, -5.676, -2.007], [-8.027, -5.676, -2.007], [-4.013, -1.419, 0.0], [-8.027, -1.419, 0.0], [-4.013, -7.095, 0.0], [-8.027, -7.095, 0.0], [-6.02, -8.514, 0.0], [-10.033, -8.514, 0.0], [-2.007, -2.838, 0.0], [-6.02, -2.838, 0.0], [-6.02, -9.932, 2.007], [-10.033, -9.932, 2.007], [-2.007, -4.257, 2.007], [-6.02, -4.257, 2.007], [-4.013, -5.676, 2.007], [-8.027, -5.676, 2.007], [-4.013, -11.351, 2.007], [-8.027, -11.351, 2.007], [-4.013, -7.095, 4.013], [-8.027, -7.095, 4.013], [-8.027, -1.419, 4.013], [-4.013, -1.419, 4.013], [-2.007, -2.838, 4.013], [-6.02, -2.838, 4.013], [-10.033, -8.514, 4.013], [-6.02, -8.514, 4.013], [-2.007, -4.257, 6.02], [-6.02, -4.257, 6.02], [-10.033, -9.932, 6.02], [-6.02, -9.932, 6.02], [-4.013, -11.351, 6.02], [-8.027, -11.351, 6.02], [-8.027, -5.676, 6.02], [-4.013, -5.676, 6.02], [-8.007, -1.466, 7.959], [-2.029, -2.83, 8.004], [-8.034, -7.09, 8.039], [-6.036, -8.497, 8.025], [-4.021, -7.094, 8.053], [-4.018, -1.397, 8.056], [-5.989, -2.87, 8.058], [-10.031, -8.522, 8.102], [-3.998, -11.237, 9.799], [-2.049, -4.344, 9.924], [-6.055, -9.916, 10.021], [-8.041, -5.65, 10.027], [-4.041, -5.743, 10.109], [-6.025, -4.271, 10.099], [-4.013, -0.041, 10.121], [-9.984, -9.925, 10.192], [-8.109, -1.351, 11.678], [-2.086, -2.89, 11.863], [-6.008, -2.794, 12.093], [-3.814, -7.096, 12.204], [-5.641, -8.937, 12.244], [-8.182, -6.588, 12.247], [-3.976, -1.322, 12.253], [-10.053, -9.55, 12.722], [-5.161, -10.921, 13.796], [-6.317, -7.056, 13.954], [-8.128, -2.12, 14.024], [-9.844, -7.341, 14.081], [-6.082, -0.316, 14.086], [-7.785, -9.314, 14.102], [-2.564, -3.186, 14.286], [-4.006, -5.665, 14.327], [-6.072, -3.76, 14.492], [-8.204, -5.118, 14.62], [-3.353, -0.644, 14.877], [-4.053, -8.657, 14.992], [-4.156, -11.121, 16.285], [-8.118, -7.315, 16.354], [-4.158, -3.538, 16.37], [-6.165, -1.689, 16.347], [-2.211, -5.426, 16.365], [-6.264, -9.325, 16.368], [-9.245, -10.142, 16.404], [-1.259, -2.45, 16.6], [-5.255, -6.436, 16.597], [-7.265, -4.46, 17.535], [-3.127, -8.277, 17.537], [-3.304, -0.684, 17.659], [-9.2, -6.412, 18.915], [-5.2, -2.672, 18.945], [-5.16, -10.204, 18.901], [-6.322, -7.372, 19.011], [-2.259, -3.579, 18.984], [-10.274, -11.134, 18.925], [-4.078, -5.515, 18.988], [-8.072, -1.705, 19.044], [-8.125, -9.28, 18.945], [-3.171, -8.309, 20.193], [-7.21, -4.535, 20.172], [-3.174, -0.767, 20.237], [-4.121, -3.583, 21.53], [-4.119, -11.151, 21.499], [-8.128, -7.368, 21.496], [-2.277, -5.498, 21.492], [-6.279, -1.72, 21.525], [-6.271, -9.286, 21.5], [-5.199, -6.427, 21.532], [-1.182, -2.66, 21.57], [-9.21, -10.22, 21.514], [-3.189, -8.321, 22.793], [-7.184, -4.524, 22.82], [-3.191, -0.74, 22.829], [-9.208, -6.42, 24.052], [-5.19, -2.632, 24.106], [-5.198, -10.201, 24.085], [-6.285, -7.359, 24.082], [-2.261, -3.56, 24.152], [-10.302, -11.148, 24.081], [-4.113, -5.481, 24.093], [-8.143, -1.715, 24.157], [-8.126, -9.275, 24.088], [-3.153, -8.334, 25.379], [-7.204, -4.537, 25.408], [-3.15, -0.769, 25.433]]}, "structure_relaxed_in_r2scan": {"lattice_angstrom": [[-8.027, 0.0, 0.0], [-4.013, -11.351, 0.0], [3.696, 3.008, 42.055]], "species": ["Nb", "Nb", "Nb", "Nb", "In", "In", "Nb", "Nb", "In", "Nb", "Nb", "Nb", "In", "Nb", "In", "In", "Nb", "Nb", "Nb", "Nb", "Nb", "Ge", "Ge", "Ge", "Ge", "Ge", "Ge", "Ge", "Ge", "Ge", "Ge", "Nb", "Nb", "Ge", "Ge", "Ge", "Ge", "Ge", "Ge", "Ge", "Ge", "Ge", "Ge", "Ge", "Ge", "Ge", "Ge", "Ge", "Ge", "Ge", "Ge", "Ge", "Ge", "Ge", "Ge", "Ge", "Ge", "Ge", "Ge", "Ge", "Ge", "Ge", "Ge", "Ge", "Ge", "Ge", "Ge", "Ge", "Ge", "Ge", "Ge", "Ge", "Ge", "Ge", "Ge", "Ge", "Ge", "Ge", "Ge", "Ge", "Ge", "Ge", "Ge", "Ge", "Ge", "Ge", "Ge", "Ge", "Ge", "Ge", "Ge", "Ge", "Ge", "Ge", "Ge", "Ge", "Ge", "Ge", "Ge", "Ge", "Ge", "Ge", "Ge", "Ge", "Ge", "Ge", "Ge", "Ge", "Ge", "Ge", "Ge", "Ge", "Ge", "Ge", "Ge", "Ge", "Ge", "Ge", "Ge", "Ge", "Ge", "Ge", "Ge", "Ge", "Nb", "Nb", "Nb", "Ge", "Ge", "Ge", "Ge", "Ge", "Ge", "Nb", "Ge", "Nb", "Nb", "Nb", "Nb", "Nb", "Nb", "In", "In", "In", "Nb", "Nb", "Nb", "In", "In", "In", "Nb", "Nb", "Nb", "Nb", "Nb", "Nb", "Nb", "Nb", "Nb", "Nb", "Nb", "Nb", "Nb", "Nb", "Nb", "In", "In", "In", "Nb", "Nb", "Nb", "In", "In", "In", "Nb", "Nb", "Nb", "Nb", "Nb", "Nb", "Nb", "Nb", "Nb"], "cartesian_positions_angstrom": [[-3.793, -10.396, -15.423], [-5.982, -8.517, -15.431], [-3.752, -2.827, -15.474], [-7.809, -6.55, -15.382], [-8.873, -9.444, -15.476], [-0.842, -1.916, -15.466], [-1.98, -4.758, -15.352], [-6.002, -0.972, -15.373], [-4.9, -5.663, -15.334], [-2.773, -7.459, -14.118], [-6.762, -11.313, -14.091], [-6.871, -3.713, -13.964], [-4.779, -9.32, -12.922], [-7.772, -8.329, -13.013], [-4.758, -1.894, -12.958], [-8.797, -5.616, -12.826], [-10.006, -10.352, -12.996], [-7.9, -0.858, -12.915], [-1.918, -2.881, -12.934], [-3.795, -4.747, -12.773], [-5.763, -6.571, -12.653], [-9.942, -8.063, -11.53], [-7.848, -10.506, -11.737], [-2.052, -0.947, -11.256], [-7.894, -3.021, -11.314], [-5.855, -4.317, -11.256], [-3.843, -6.734, -10.703], [-2.14, -4.622, -10.613], [-5.928, -0.77, -10.733], [-7.278, -7.291, -10.509], [-10.972, -9.941, -10.064], [-5.772, -9.826, -10.284], [-3.988, -2.692, -10.194], [-7.61, -11.426, -9.339], [-7.904, -2.41, -8.917], [-5.768, -3.42, -8.303], [-4.478, -11.467, -8.547], [-2.041, -3.346, -8.306], [-7.994, -7.184, -8.07], [-3.994, -7.068, -8.106], [-10.051, -8.584, -8.071], [-5.967, -8.546, -8.001], [-3.962, -1.838, -7.604], [-10.033, -9.932, -6.02], [-6.02, -9.932, -6.02], [-6.02, -4.257, -6.02], [-2.007, -4.257, -6.02], [-8.027, -5.676, -6.02], [-4.013, -5.676, -6.02], [-8.027, -11.351, -6.02], [-4.013, -11.351, -6.02], [-8.027, -7.095, -4.013], [-4.013, -7.095, -4.013], [-4.013, -1.419, -4.013], [-8.027, -1.419, -4.013], [-6.02, -2.838, -4.013], [-2.007, -2.838, -4.013], [-6.02, -8.514, -4.013], [-10.033, -8.514, -4.013], [-6.02, -4.257, -2.007], [-2.007, -4.257, -2.007], [-6.02, -9.932, -2.007], [-10.033, -9.932, -2.007], [-8.027, -11.351, -2.007], [-4.013, -11.351, -2.007], [-4.013, -5.676, -2.007], [-8.027, -5.676, -2.007], [-4.013, -1.419, 0.0], [-8.027, -1.419, 0.0], [-4.013, -7.095, 0.0], [-8.027, -7.095, 0.0], [-6.02, -8.514, 0.0], [-10.033, -8.514, 0.0], [-2.007, -2.838, 0.0], [-6.02, -2.838, 0.0], [-6.02, -9.932, 2.007], [-10.033, -9.932, 2.007], [-2.007, -4.257, 2.007], [-6.02, -4.257, 2.007], [-4.013, -5.676, 2.007], [-8.027, -5.676, 2.007], [-4.013, -11.351, 2.007], [-8.027, -11.351, 2.007], [-4.013, -7.095, 4.013], [-8.027, -7.095, 4.013], [-8.027, -1.419, 4.013], [-4.013, -1.419, 4.013], [-2.007, -2.838, 4.013], [-6.02, -2.838, 4.013], [-10.033, -8.514, 4.013], [-6.02, -8.514, 4.013], [-2.007, -4.257, 6.02], [-6.02, -4.257, 6.02], [-10.033, -9.932, 6.02], [-6.02, -9.932, 6.02], [-4.013, -11.351, 6.02], [-8.027, -11.351, 6.02], [-8.027, -5.676, 6.02], [-4.013, -5.676, 6.02], [-8.0, -1.471, 7.959], [-2.02, -2.829, 8.002], [-8.026, -7.105, 8.021], [-6.026, -8.503, 8.015], [-4.019, -7.097, 8.041], [-4.009, -1.402, 8.048], [-5.981, -2.871, 8.057], [-10.033, -8.512, 8.086], [-3.996, -11.242, 9.8], [-2.016, -4.344, 9.922], [-6.041, -9.904, 10.02], [-8.022, -5.681, 10.009], [-4.01, -5.748, 10.093], [-6.009, -4.286, 10.097], [-4.008, -0.032, 10.096], [-9.977, -9.925, 10.154], [-8.114, -1.368, 11.664], [-2.137, -2.836, 11.806], [-6.021, -2.775, 12.042], [-3.718, -7.154, 12.15], [-5.601, -8.876, 12.208], [-8.188, -6.647, 12.228], [-4.013, -1.282, 12.242], [-10.013, -9.505, 12.669], [-5.174, -10.895, 13.744], [-6.336, -7.087, 14.002], [-8.175, -2.128, 14.02], [-9.828, -7.319, 14.112], [-6.193, -0.241, 14.083], [-7.753, -9.316, 14.134], [-2.608, -3.143, 14.209], [-4.019, -5.619, 14.283], [-6.068, -3.646, 14.47], [-8.208, -5.097, 14.604], [-3.35, -0.593, 14.834], [-4.049, -8.598, 14.991], [-4.174, -11.106, 16.259], [-8.07, -7.289, 16.361], [-4.146, -3.476, 16.33], [-6.154, -1.614, 16.355], [-2.232, -5.42, 16.381], [-6.243, -9.3, 16.354], [-9.281, -10.065, 16.359], [-1.284, -2.409, 16.589], [-5.259, -6.366, 16.587], [-7.292, -4.424, 17.534], [-3.174, -8.236, 17.603], [-3.347, -0.637, 17.618], [-9.176, -6.436, 18.922], [-5.161, -2.671, 18.935], [-5.174, -10.235, 18.902], [-6.299, -7.385, 19.0], [-2.231, -3.613, 18.963], [-10.281, -11.142, 18.868], [-4.026, -5.514, 18.953], [-8.02, -1.745, 19.034], [-8.096, -9.281, 18.906], [-3.185, -8.341, 20.173], [-7.225, -4.538, 20.14], [-3.194, -0.771, 20.256], [-4.084, -3.556, 21.556], [-4.092, -11.161, 21.529], [-8.068, -7.344, 21.524], [-2.281, -5.476, 21.48], [-6.293, -1.691, 21.488], [-6.299, -9.27, 21.481], [-5.168, -6.404, 21.499], [-1.175, -2.649, 21.544], [-9.209, -10.198, 21.469], [-3.157, -8.308, 22.801], [-7.173, -4.506, 22.797], [-3.19, -0.708, 22.781], [-9.209, -6.386, 24.06], [-5.217, -2.585, 24.102], [-5.219, -10.169, 24.075], [-6.318, -7.346, 24.023], [-2.31, -3.541, 24.101], [-10.361, -11.101, 24.014], [-4.082, -5.431, 24.045], [-8.153, -1.675, 24.117], [-8.112, -9.227, 24.044], [-3.157, -8.315, 25.366], [-7.198, -4.529, 25.363], [-3.134, -0.786, 25.402]]}}], "notes_on_the_results": {"notes": ["at hole barriers under 0.02 eV the Fermi level is inside r²SCAN's own valence band, whose holes may hold the barrier up", "in all of its cells the two crystals have mixed, so the interface isn't abrupt: the barrier there is that of the mixed layer found, and not of the contact's own crystal and face, and the interface energy includes the heat of that reaction, as far as this thin cell and short search let it go"]}, "run_times": ["structure search with the learned potential PET-MAD, 4 runs (87 to 183 atoms): 330 to 648 s each on 16 vCPUs (AMD EPYC, Intel Xeon).", "r²SCAN relaxation in our DFT code, 3 runs (87 to 167 atoms): 224 to 1,703 s each on 16 vCPUs (Intel Xeon).", "r²SCAN single point in our DFT code (167 atoms): 608 s on 60 vCPUs (AMD EPYC).", "r²SCAN single point in our DFT code, 2 runs (87 to 125 atoms): 137 to 170 s each on 16 vCPUs (AMD EPYC, Intel Xeon).", "r²SCAN relaxation in our DFT code (183 atoms): 244 s on 60 vCPUs (AMD EPYC).", "r²SCAN single point in our DFT code (183 atoms): 123 s on 60 vCPUs (AMD EPYC)."]}